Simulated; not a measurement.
{"formula": "Na2Y2NpSe6", "space_group": "C2/m", "property": "band gap", "method": {"name": "HSE06, without phonons or spin–orbit coupling", "program": "dft", "known_error": "We have no test on such magnets, and in our tests on four magnetic dioxides of actinides HSE06 missed the measured gap by 0.3 eV on average."}, "notes": ["Whether the gap is direct is judged in the zone of the magnetic cell, which is twice as large as the crystal's primitive cell and folds its bands.", "Spin–orbit coupling, which is left out, splits a partly filled f shell, and may change this gap markedly.", "The remaining notes are on the crystal's structure and ground state.", "A partly filled 5f shell has several states in r²SCAN, and a calculation can end in one that is up to 0.1 eV per atom above the lowest, with another gap and another ranking of the magnetic orders.", "The ground state's moments on neptunium are the spins alone, without the orbital moments that spin–orbit coupling brings. The real moments on neptunium, and their order, may be quite different, or they may vanish.", "r²SCAN puts the filled 5f levels of neptunium too high and the empty ones too low, so the real gap may be much wider than r²SCAN's.", "r²SCAN+rVV10 can choose the wrong magnetic order, or give one to a crystal that really has none."], "caution": "The crystal's structure or ground state is in some doubt; see the notes after the results.", "values": {"band_gap_eV": 2.46, "gap_type": "indirect", "least_direct_gap_eV": 2.51, "band_gap_with_spin_orbit_eV": null}, "structure": {"cell": {"a": 7.133, "b": 12.327, "c": 7.25, "beta": 109.17}, "sites": [["Na", "4g", 0, 0.1684, 0], ["Y", "4h", 0, 0.3339, 0.5], ["Np", "2c", 0, 0, 0.5], ["Se", "4i", 0.2511, 0, 0.2694], ["Se", "8j", 0.2414, 0.1654, 0.7308]], "relaxed_in": "r²SCAN+rVV10", "starting_structure": "a calculated one from the Alexandria database"}, "ground_state": {"method": "r²SCAN+rVV10", "program": "dft", "energy_above_hull_meV_per_atom": 35, "band_gap_eV": 1.48, "band_gap_with_spin_orbit_eV": 1.32, "magnetic_order": "antiferromagnetic"}, "notes_on_the_results": {"notes": ["HSE06 with spin–orbit coupling isn't set up here for magnets. The change that the coupling makes in r²SCAN+rVV10 would leave a gap of 2.30 eV, but what it does to this partly filled shell there needn't hold in HSE06.", "The remaining notes are on the crystal's structure and ground state.", "The spins lie 7.1 Å or more apart and hardly couple, so they would be paramagnetic at all but the lowest temperatures.", "The ground state's band edges weren't searched for again with spin–orbit coupling, so its gap with that may be too wide."]}, "run_times": {"this_property": ["HSE06 single point with band energies (22 atoms, 12 k-points, bands at 6 k-points, spin-polarised): 17 min on 16 vCPUs (Intel Xeon).", "HSE06 single point with band energies (22 atoms, 12 k-points, bands at 6 k-points, spin-polarised): 8.7 min on 32 vCPUs (Intel Xeon).", "PBEsol+U single point, 2 runs (22 atoms, 4 k-points, spin-polarised): 38 to 67 s each on 4 vCPUs (AMD EPYC).", "PBEsol+U search for the lowest filling of the orbitals (22 atoms, 4 k-points, spin-polarised, light settings): 4.0 min on 4 vCPUs (AMD EPYC).", "Together these used 9.6 vCPU-hours."]}}